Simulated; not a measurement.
{"formula": "AuSn3Se4", "space_group": "I4/mmm", "property": "orbital make-up of the electronic states", "method": {"name": "r²SCAN+rVV10, with Löwdin's projections of the states", "program": "our DFT code", "known_error": "In our tests on 61 crystals, our DFT code and VASP agreed within 0.05 eV on a centre and 1 point on a share nine times in ten, but another choice of orbitals often changes a share by 10 to 60% of itself, and typically moves a centre by 0.1 eV, or by 0.3 for an early metal's d and 0.7 for a metal's p."}, "notes": ["Our DFT code projects the states on free atoms' orbitals, made orthogonal by Löwdin's method, and our own script averages over energy, so counts and shares are approximate.", "A shell's centre is the mean energy of the middle 80% of its filled states, over all its element's atoms, and its marks are the means around their 10% and 90% points. Its count includes its share of the bonds, so a formally empty shell has one too.", "Energies are from the Fermi level, and states are counted down to −12 eV, or −17 for Sn 5s, Sn 5p and Se 4p. A shell may have gaps between its marks, so its centre is a mean and needn't be a level. Weight in a distant band can pull a mark far out, and the centre too.", "Densities of states are of both spins, and are converged to about 5%, except beside narrow peaks and in dips. Those at the Fermi level are averaged over about 0.1 eV, so beside a steep edge they take in its tail.", "The rest of the states lies in shells that aren't named, such as most elements' outer s, or in no orbital, as between the atoms. Most metals' empty p shells aren't projected on, so their neighbours' counts and shares take in part of that weight.", "These states are calculated without spin–orbit coupling, which would split Au 5d, Se 4p and Sn 5p."], "values": {"filled_shells": {"Au 5d": {"electrons_per_atom": 9.7, "centre_eV": -3.62, "lower_mark_eV": -4.9, "upper_mark_eV": -2.0}, "Sn 5s": {"electrons_per_atom": 1.8, "centre_eV": -6.29, "lower_mark_eV": -9.9, "upper_mark_eV": -1.0}, "Sn 5p": {"electrons_per_atom": 1.8, "centre_eV": null, "lower_mark_eV": null, "upper_mark_eV": -1.1}, "Se 4p": {"electrons_per_atom": 4.5, "centre_eV": -3.61, "lower_mark_eV": -6.8, "upper_mark_eV": -1.1}}, "states_at_the_fermi_level_per_eV_per_atom": 0.31, "mean_states_per_eV_per_atom_in_ranges_from_the_fermi_level": {"−1.5 to 0 eV": 0.44, "−0.3 to 0 eV": 0.33, "0 to 0.3 eV": 0.31, "0 to 1.5 eV": 0.27}, "shares_at_the_fermi_level_percent": {"Se 4p": 50, "Sn 5s": 16, "Sn 5p": 16, "Au 5d": 12, "the rest": 6}, "states_at_the_fermi_level_per_eV_per_atom_of_its_element": {"Au 5d": 0.31, "Sn 5s": 0.14, "Sn 5p": 0.13, "Se 4p": 0.31}}, "structure": {"cell": {"a": 5.824, "c": 11.578}, "sites": [["Au", "2a", 0, 0, 0], ["Sn", "2b", 0, 0, 0.5], ["Sn", "4d", 0, 0.5, 0.25], ["Se", "4c", 0, 0.5, 0], ["Se", "4e", 0, 0, 0.2432]], "relaxed_in": "r²SCAN+rVV10", "starting_structure": "a calculated one from the Alexandria database"}, "ground_state": {"method": "r²SCAN+rVV10", "program": "our DFT code", "energy_above_hull_meV_per_atom": 117, "magnetic_order": "none"}, "notes_on_the_results": {"notes": ["Part of Sn 5p lies far down, among the s bands, which pull its lower mark down to −13.8 eV, and can pull its centre too, which comes out at −4.95 eV, so neither is given as a value.", "Within 1.5 eV of the Fermi level the density of states, per eV and atom and averaged over about 0.1 eV, is highest (0.68) at +1.40 eV. Within 1.5 eV of the Fermi level it is lowest (0.061) at +0.65 eV."]}, "run_times": {"this_property": ["Our DFT code, r²SCAN+rVV10 single point with density of states (8 atoms, 7×7×7 k-mesh, 13×13×13 k-mesh for the density of states): 15 s on 16 vCPUs (Intel Xeon)."]}}